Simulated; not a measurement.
{"step": "CH3CH2I* → CH3CHI* + H*", "covered_by": "CH2CHCH2*, 3 in the cell, or 3.0 a nm²", "face": "Rh(111)", "about": "Part of a network of reactions for the thermal atomic layer deposition of Rh on itself. The slab was cut from the crystal at rev-vdW-DF2's lattice (a = 3.811 Å), and is 6.6 Å thick, with its lowest 50% of atoms held. In rev-vdW-DF2's tests of this slab with Cl, CO and an adatom, a finer k-mesh than the energies' moved an energy of adsorption by up to 0.01 eV (0.6%), a wider cell (where the site was the same) by 0.04 eV (2.1%), and more held layers by 0.06 eV (3.0%), where the percentages are of those energies' mean size. The clean slab has no moment in rev-vdW-DF2, but r²SCAN+rVV10 has a magnetic state that is 3 meV an atom lower, which isn't used.", "method": "Plane-wave PAW DFT in our DFT code. rev-vdW-DF2 made the structures and vibrations, from starts that learned potentials proposed, and r²SCAN+rVV10, optB88-vdW and RPBE are single points on those structures. optB88-vdW is close kin to rev-vdW-DF2, so their agreement shows little. RPBE has no dispersion, so it binds large fragments too weakly, to the slab and to each other. A star marks what is adsorbed. Energies are electronic, with no zero-point energy unless they say so. PET-MAD ran with D3 dispersion. The slab is Rh64, with its lowest 32 atoms held, in a cell of 1.01 nm² by 25 Å, with a dipole correction. Its k-mesh is 2×2 shifted for structures and 3×3 shifted for energies, which are extrapolated from a Gaussian smearing of 0.2 eV. Each energy had a search for lower electronic states. rev-vdW-DF2's also tested for a magnet, and the other methods have spin only where it found one. In a bond or a structure the slab's atoms are marked (s) and the layer's (l), and z is from the slab's highest atom under the layer alone. Atoms count as bonded within 1.22 times the sum of their covalent radii plus 0.1 Å, and hollows of different stacking aren't told apart. Wavenumbers are with the slab held still, so by the reduced mass the stretch of a bond to one of its atoms is too low, by up to about half where that atom is much the lighter. The layer is held still too, so the stretch of a heavy atom's bond to one of its light atoms can be several times too low. The layer's copies are spectators, and whatever the equation names is added to them. Every structure has that same count, which stay whole on the slab but are arranged anew, and its energy is taken against the layer alone, as its own search arranged it, which needn't be the lowest way. What is added can squeeze the spectators into the rest of a small cell, which can cost more than on a wide face at this coverage. Only a metal atom that is added, bare or in a complex, may bond to spectators, and not if one of its ligands is their like. Any other bond to one counts as another species, and so as another step. Whether such a layer would form, or last at a process's temperature, isn't tested here. Each reactant and product is at its lowest found, in a cell of its own with the whole layer.", "the_layer_alone_in_rev-vdW-DF2": {"copies_by_their_bonds": {"C to 1 Rh (×3)": 3}}, "search": "The learned potential PET-MAD began 18 scans and 40 guesses with the bonds half made, tried tops in 112 further arrangements of the spectators, and refined the lowest. DFT tried 3 of its lowest paths, and a lower one may exist. Moves between sites, of the spectators too, are taken to be faster than the step.", "known_errors": ["Against 15 barriers of small molecules on Ru, Rh, Ir and NiAl, derived from measurements (three are those of functionals that match molecular beams, one of them RPBE), the mean absolute error was 0.41 eV (46% of the mean size) in rev-vdW-DF2, 0.50 (55%) in r²SCAN+rVV10, 0.35 (39%) in optB88-vdW and 0.16 (18%) in RPBE. On average rev-vdW-DF2 put the 7 from the gas 0.56 eV (77%) too low, the 5 splittings on the surface 0.29 eV (31%) too low and the 3 recombinations 0.28 eV (22%) too high. In rev-vdW-DF2, 29 differences between them of over 0.2 eV (0.87 on average) were 58% off, and 86% had the right sign. So rev-vdW-DF2 missed our pass mark (0.2 eV and 25%, with differences under 50% off and 85% right in sign). RPBE met it. Trends between faces are barely tested. No measured case had a halogen, a precursor or a large ligand, or was on Mo or a silicide.", "That check is of clean faces. Among spectators only two values were checked, water's binding among O on Ru and CO's barrier to burning among O on Rh (with 0.44 of a layer, against the measured 0.5), and the mean absolute error was 0.18 eV (20% of the mean size) in rev-vdW-DF2, 0.33 (37%) in r²SCAN+rVV10, 0.18 (21%) in optB88-vdW and 0.27 (30%) in RPBE. These are too few for a pass.", "A lower arrangement may exist. A fragment that is no step's reactant has seldom had such a start.", "Of 161 random states and tops on covered faces, a search twice as long from another seed found one lower by over 0.1 eV for 29 (18%), by 1.12 eV at most, and only a higher one for 25. It found one for 1 of the 2 that had none.", "In 14 random cases with no spin in the narrower cells, VASP's r²SCAN+rVV10 gave the saddles' heights over their two ends within 0.008 eV of this program's on average (1.0% of their mean size), and 0.04 eV at worst."], "outcome": "The top is a saddle that was converged on DFT's forces, with a negative curvature along its mode. DFT relaxations from its two sides gave the structures before and after it. Those could stop at 0.05 eV/Å, so either may be a shelf and no true minimum.", "top_above_the_reactants_eV": {"covered": {"rev-vdW-DF2": 0.98, "r²SCAN+rVV10": 0.92, "optB88-vdW": 1.06, "RPBE": 1.45, "range": "0.53 eV, 48% of their mean size (0.14 eV without RPBE)"}}, "top_above_the_free_molecule_eV": {"covered": {"rev-vdW-DF2": 0.0, "r²SCAN+rVV10": -0.26, "optB88-vdW": 0.06, "RPBE": 1.76, "range": "2.02 eV, 388% of their mean size (0.32 eV without RPBE)", "signs": "differ"}}, "top_above_the_products_eV": {"covered": {"rev-vdW-DF2": 0.7, "r²SCAN+rVV10": 0.84, "optB88-vdW": 0.58, "RPBE": 0.31, "range": "0.53 eV, 87% of their mean size (0.26 eV without RPBE)"}}, "reaction_energy_eV": {"covered": {"rev-vdW-DF2": 0.28, "r²SCAN+rVV10": 0.08, "optB88-vdW": 0.48, "RPBE": 1.15, "range": "1.07 eV, 215% of their mean size (0.40 eV without RPBE)", "signs": "agree"}}, "rates": {"about": "By transition-state theory, at kT/h over the highest in free energy of the top and the two sides, with no tunnelling, diffusion or count of equivalent paths. Where two fragments meet, a constant is per site, and is to be multiplied by both coverages. The adsorbate's atoms vibrate harmonically on a rigid slab, with imaginary modes and those under 50 cm⁻¹ raised to that, which understates the entropy of what is loosely bound. They leave out the layer's own vibrations and the entropy of its arrangements.", "°C": [200, 300, 400], "forward": {"rev-vdW-DF2_zero_point_change_to_the_top_eV": -0.14, "rev-vdW-DF2_prefactor_over_the_top_at_300_°C_per_s": "8.5e+11", "log10_rate_constant_per_s": {"rev-vdW-DF2": [2.9, 4.5, 5.7], "r²SCAN+rVV10": [3.5, 5.0, 6.1], "optB88-vdW": [2.1, 3.9, 5.1], "RPBE": [-2.1, 0.4, 2.1], "range": [5.6, 4.6, 4.0], "range_without_RPBE": [1.4, 1.1, 1.0]}}, "backward": {"rev-vdW-DF2_zero_point_change_to_the_top_eV": -0.02, "rev-vdW-DF2_prefactor_over_the_top_at_300_°C_per_s": "4.1e+13", "log10_rate_constant_per_s": {"rev-vdW-DF2": [6.3, 7.6, 8.6], "r²SCAN+rVV10": [4.8, 6.4, 7.5], "optB88-vdW": [7.6, 8.7, 9.5], "RPBE": [10.5, 11.1, 11.5], "range": [5.7, 4.7, 4.0], "range_without_RPBE": [2.8, 2.3, 2.0]}}, "from_the_gas": {"about": "Of an ideal gas that is trapped at every collision, and then either leaves or takes this step, on 15 sites a nm². It assumes a free way to where the path begins, which may be a ready hole in the layer, so the real chance may be orders of magnitude lower.", "collisions_per_site_and_s_at_10_Pa": [6500.0, 5900.0, 5400.0], "log10_chance_per_collision_if_the_way_in_is_free": {"rev-vdW-DF2": [-3.0, -3.1, -3.1], "r²SCAN+rVV10": [-0.5, -0.9, -1.2], "optB88-vdW": [-3.7, -3.6, -3.5], "RPBE": [-21.8, -18.6, -16.3], "range": [21.3, 17.7, 15.1], "range_without_RPBE": [3.2, 2.7, 2.3]}}}, "in_rev-vdW-DF2": {"apart": {"CH3CH2I*": "I to 3 Rh", "CH3CHI*": "C to 1 Rh; I to 3 Rh", "H*": "H to 3 Rh"}, "along_the_path": {"before": {"eV_against_the_top_on_the_structures_mesh": -0.75, "parting_C5–H6_Å": 1.1, "bonded": "I to 1 Rh"}, "top": {"eV_against_the_top_on_the_structures_mesh": 0.0, "parting_C5–H6_Å": 1.41, "bonded": "C to 1 Rh; H to 1 Rh; I to 1 Rh"}, "after": {"eV_against_the_top_on_the_structures_mesh": -0.72, "parting_C5–H6_Å": 2.38, "bonded": "C to 1 Rh; H to 3 Rh; I to 1 Rh"}}, "at_the_top": {"bonds_to_the_slab_Å": {"C5–Rh(s)": [2.25], "H6–Rh(s)": [1.66], "I8–Rh(s)": [2.62]}, "own_bonds_Å": {"C1–H2": 1.1, "C1–H3": 1.1, "C1–H4": 1.1, "C1–C5": 1.52, "C5–H7": 1.09, "C5–I8": 2.21}, "bader_charge_e": 0.06, "bader_charges_e": {"C1": 0.03, "H2": 0.01, "H3": 0.01, "H4": 0.01, "C5": -0.26, "H6": 0.04, "H7": 0.08, "I8": 0.13}, "work_function_eV": {"the_layer_alone": 4.13, "with_it": 3.87}, "wavenumbers_cm-1": "730i 28 65 87 98 145 243 294 330 378 498 912 951 996 1034 1187 1344 1424 1428 1769 2924 2984 3011 3124", "to_the_nearest_spectators_Å": ["H7–H(l) 1.88", "I8–H(l) 2.73", "I8–H(l) 3.00"], "structure_Å": "C1 0.00 0.00 3.30; H2 0.58 0.94 3.32; H3 -0.47 -0.12 4.29; H4 0.70 -0.83 3.14; C5 -1.05 0.08 2.20; H6 -0.05 0.20 1.21; H7 -1.75 0.90 2.38; I8 -2.34 -1.71 2.44; Rh(s) -1.14 0.17 -0.05; Rh(s) -2.50 -2.16 -0.14; H(l) -1.77 2.78 2.43; H(l) -2.27 -4.43 2.24; H(l) -5.10 -0.52 2.25"}}, "notes": ["The clean face's top is no saddle.", "In RPBE the reactant lies above the free molecule at this structure, so barriers and rates from that state mean little there."], "doubts": ["The barrier to getting through the layer from the gas has no estimate here, and may be what limits this step.", "Some of these results are doubtful; see the notes after them."], "notes_on_the_results": {"doubts": ["In rev-vdW-DF2 1 of 6 starts of CH3CHI* didn't stay as they were. The lowest of those became CH3CH* + I*, 0.02 eV above the given state, which may be short-lived."]}, "run_times": ["a search for a fragment's layers with the learned potential PET-MAD (136 atoms): 3,012 s on 16 vCPUs (AMD EPYC).", "anneals by molecular dynamics, and relaxations with a learned potential, and not DFT (88 atoms): 107 s on one shared H100.", "relaxations with a learned potential, and not DFT (88 atoms): 1 s on one shared H100.", "rev-vdW-DF2 relaxation of a slab in our DFT code, 5 runs (88 atoms): 83 to 127 s each on 16 vCPUs (AMD EPYC).", "rev-vdW-DF2 single point on a slab in our DFT code, with a search for lower electronic states, 3 runs (88 to 96 atoms): 38 to 369 s each on 16 vCPUs (AMD EPYC).", "a search for a fragment's poses with the learned potential PET-MAD (72 atoms): 374 s on 16 vCPUs (AMD EPYC).", "a search for a step's saddles with the learned potential PET-MAD, 2 runs (72 to 96 atoms): 3,423 to 3,746 s each on 16 vCPUs (AMD EPYC, Intel Xeon).", "a search for a fragment's poses among spectators with the learned potential PET-MAD (96 atoms): 553 s on 16 vCPUs (Intel Xeon).", "rev-vdW-DF2 search for a saddle and its ends in our DFT code, with the learned potential PET-MAD choosing the steps (96 atoms): 3,132 s on 16 vCPUs (Intel Xeon).", "r²SCAN+rVV10 single point on a slab in our DFT code, with a search for lower electronic states, 2 runs (88 to 96 atoms): 129 to 381 s each on 16 vCPUs (AMD EPYC, Intel Xeon).", "optB88-vdW single point on a slab in our DFT code, with a search for lower electronic states, 2 runs (88 to 96 atoms): 55 to 76 s each on 16 vCPUs (AMD EPYC).", "RPBE single point on a slab in our DFT code, with a search for lower electronic states, 2 runs (88 to 96 atoms): 44 to 54 s each on 16 vCPUs (AMD EPYC).", "rev-vdW-DF2 force constants of an adsorbate by finite differences in our DFT code, 2 runs (96 atoms): 455 to 989 s each on 16 vCPUs (AMD EPYC, Intel Xeon)."]}